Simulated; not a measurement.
{"material": "amorphous Si₇₄Zr₂₁B₅ oxide", "family": "silicate glasses and oxynitrides", "design": {"base": "Si", "second": "B", "second_percent": 5, "third": "Zr", "third_percent": 21, "fourth": null, "fourth_percent": 0, "nitrogen": 0}, "nominal_atomic_percent": {"B": 1.68, "O": 66.39, "Si": 24.87, "Zr": 7.06}, "method": "The learned potential PET-MAD-S 1.6 cooled 6 melts of about 101 atoms (starting temperature 4200 to 4500 K) at 91 to 120 K/ps, with its pressure corrected to DFT's, to 45% of their starting temperature, and then to 300 K in a few ps. r²SCAN+rVV10 then relaxed each glass's atoms and volume at 0 K. Springs kept the hot anions from pairing. So fast a quench leaves more disorder than a real glass has, and the composition may really crystallise or unmix. VASP then calculated the cells in r²SCAN+rVV10 at one k-point, without spin. A cell counts as relaxed if no force is over 0.15 eV/Å. A learned potential proposes how the ions follow a strain or a field, and directions in which it slides are pinned. That can leave one cell's modulus a fifth too high. The moduli are Voigt's averages, an upper bound. Neighbours are counted within 1.32 times the cation's usual distance to its three nearest anions, and their means are over the cations. The mean bond length averages each kind of bond's median. The formation energy is from the elements' crystals and molecules, whose runs had their own cutoff and k-meshes, with no correction. The electrons' responses are plain r²SCAN's. The spectrum is of independent electrons on a finer mesh, with the empty bands raised by HSE06's shift. Tauc's line is fitted where α is 30,000 to 200,000 per cm, and no gap is given where it ends well below the cells' lowest transitions. The index is at 633 nm, from ε∞ in a finite field, with that spectrum's dispersion.", "check_against_measurements": {"summary": "Against measurements on dense films and bulk glasses of oxides and oxynitrides, this method's mean error, and its root-mean-square error in a change, were: density 1% low and 5% (45 cases); Young's modulus 18% low and 21% (29 cases); index 1% high and 3% (34 cases); dielectric constant κ 3% low and 37% (76 cases); Tauc gap 13% low and 23% (31 cases, and 1 with no value). Over amorphous materials of all sorts, they were 1% high and 2% for 50 bond lengths, and 1% high and 13% for 53 coordination numbers. No formation energy or thermal conductivity was compared.", "properties": {"density": {"bar": "met", "least_change_taken_as_resolved": "12%"}, "Young's modulus": {"bar": "missed, with an error in a change of 21% (23% among films), against a bar of 11% and 64% for predicting no change", "least_change_taken_as_resolved": "26%"}, "refractive index": {"bar": "missed, with an error in a change of 4.1% among films, against a bar of 3.5% and 19% for predicting no change", "least_change_taken_as_resolved": "7%"}, "dielectric constant κ": {"bar": "missed, with an error in a change of 37% (45% among films), against a bar of 15% and 90% for predicting no change", "least_change_taken_as_resolved": "57%"}, "Tauc gap": {"bar": "missed, with an error in a change of 23%, against a bar of 9% and 39% for predicting no change", "least_change_taken_as_resolved": "26%"}, "mean bond length": {"bar": "missed, with an error in a change of 2.7% among films, against a bar of 2% and 22% for predicting no change", "least_change_taken_as_resolved": "4%"}, "mean coordination number": {"bar": "missed, with an error in a change of 13% (15% among films), against a bar of 10% and 69% for predicting no change", "least_change_taken_as_resolved": "17%"}}}, "density_g_per_cm3": {"mean": 2.817, "standard_error": 0.052, "cells": 6}, "youngs_modulus_gpa": {"mean": 66.037, "standard_error": 5.305, "cells": 6}, "refractive_index": {"mean": 1.612, "standard_error": 0.009, "cells": 4}, "static_dielectric_constant": {"mean": 5.887, "standard_error": 0.214, "cells": 4}, "tauc_gap_ev": {"mean": 6.097, "standard_error": 0.112, "cells": 4}, "mean_coordination": {"mean": 4.217, "standard_error": 0.053, "cells": 6}, "mean_bond_length_angstrom": {"mean": 1.72, "standard_error": 0.011, "cells": 6}, "formation_energy_ev_per_atom": {"mean": -3.062, "standard_error": 0.005, "cells": 6}, "reuss_lower_bound_on_youngs_modulus_gpa": 54.999, "neighbours": {"B": {"O": {"number": 3.0, "median_distance_angstrom": 1.371}}, "O": {"B": {"number": 0.075, "median_distance_angstrom": 1.371}, "Si": {"number": 1.499, "median_distance_angstrom": 1.622}, "Zr": {"number": 0.561, "median_distance_angstrom": 2.03}}, "Si": {"O": {"number": 4.007, "median_distance_angstrom": 1.622}}, "Zr": {"O": {"number": 5.233, "median_distance_angstrom": 2.03}}}, "spectrum": {"note": "Near and below the gap it includes the defect states that so fast a quench leaves.", "photon_energy_ev": [5.1, 5.6, 6.1, 6.6, 7.1, 7.6, 8.1, 8.6, 9.1], "epsilon_2": [0.0, 0.013, 0.046, 0.242, 0.769, 1.26, 1.401, 1.385, 1.514]}, "notes_on_the_results": {"remarks": ["HSE06's highest filled and lowest empty levels at Γ, which may be a defect's, lie 5.54, 5.96, 5.65, 5.77 eV apart in the cells. It puts the six levels on each side of the gap 1.20 eV further apart, on average, than r²SCAN does.", "Tauc's line is fitted to the cells' mean r²SCAN spectrum of independent electrons, raised by that much, where α is 30,000 to 200,000 cm⁻¹. α first reaches 10,000 cm⁻¹ at 6.20 eV and 100,000 cm⁻¹ at 7.00 eV.", "The cells' own indices are 1.612, 1.622, 1.626, 1.585, and those cells' mean density is 2.861 g/cm³."]}, "run_times": ["melt and quench on the learned potential PET-MAD-S 1.6 (with VASP's single points, to correct its pressure), 6 runs (99 to 101 atoms): 5,961 to 8,568 s each on 4 vCPUs (AMD EPYC).", "r²SCAN+rVV10 relaxation in VASP, 6 runs (99 to 101 atoms): 297 to 749 s each on 16 vCPUs (AMD EPYC).", "r²SCAN response to a field in VASP, 4 runs (101 atoms): 741 to 2,112 s each on 16 vCPUs (AMD EPYC, Intel Xeon).", "r²SCAN response to a field in VASP (again, by damped steps, as the Born charges had missed their sum rule), 2 runs (101 atoms): 1,234 to 1,772 s each on 16 vCPUs (AMD EPYC, Intel Xeon).", "r²SCAN+rVV10 force constants in VASP, 4 runs (101 atoms): 522 to 845 s each on 16 vCPUs (AMD EPYC).", "r²SCAN+rVV10 elastic constants in VASP, 6 runs (99 to 101 atoms): 733 to 1,701 s each on 16 vCPUs (AMD EPYC, Intel Xeon).", "HSE06 levels in VASP, 4 runs (101 atoms): 195 to 300 s each on 16 vCPUs (AMD EPYC).", "r²SCAN optical spectrum in VASP, 4 runs (101 atoms): 468 to 738 s each on 16 vCPUs (AMD EPYC)."]}